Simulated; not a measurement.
{"formula": "KEuSiS4", "space_group": "P2_1", "property": "relaxed structure and ground state", "method": {"name": "r²SCAN+D3", "program": "dft", "in_general": "The crystal is relaxed with density functional theory in a plane-wave PAW code, using r²SCAN+D3, with spin. That is r²SCAN, a meta-GGA functional, with the D3(BJ) correction for dispersion forces. DFT starts from a learned potential's guess (PET-MAD or PET-OMat) where that lies near the starting structure, and from the starting structure too where the guess goes far. A few collinear magnetic orders are tried wherever a moment survives, and the relaxation keeps the starting symmetry unless such an order lowers it. All this is at 0 K, for perfectly ordered crystals, without zero-point energy, spin–orbit coupling or a Hubbard U. D3 adds an attraction between pairs of atoms, whose strength goes by their elements and their numbers of neighbours. It is used with Becke–Johnson damping and without its three-body term. D4 has one, but its pair terms differ too, since they depend on charges and have other fitted numbers. In the binding between layers, chains or molecules, that difference outweighed the triples in about half of 38 crystals that we compared. For some elements the pairs' strength can change abruptly with the number of neighbours, which put steps of up to 75 meV per atom in the energies of their measured crystals as we scaled the cells. Such steps turned up with Cr, Mn, Fe, Co, Ni, Ge, Mo, Tc, Ru, Pd, In, Sn, W, Re, Tl and Pb, though seldom with some of them.", "caveats": ["r²SCAN can make the volume of a compound of divalent Eu 5% too small. It also binds trivalent Eu too weakly, by about 0.6 eV for each Eu atom beyond its usual error, in our test against measurement.", "The ground state's runs didn't search the filling of the open d or f shell, so a state of lower energy, perhaps with a gap, may have been missed."]}, "notes": ["r²SCAN can make the volume of a compound of divalent Eu 5% too small. It also binds trivalent Eu too weakly, by about 0.6 eV for each Eu atom beyond its usual error, in our test against measurement."], "caution": "Some of these results are doubtful; see the notes after them.", "values": {"volume_Å3_per_atom": 24.91, "density_g_per_cm3": 3.31, "formation_energy_eV_per_atom": -1.507, "band_gap_eV": 0.0, "magnetic_order": "ferromagnetic", "net_spin_moment_μB_per_formula_unit": 6.0, "largest_atomic_spin_moment_μB": 6.34}, "structure": {"cell": {"a": 6.516, "b": 6.639, "c": 8.465, "beta": 107.73}, "sites": [["K", "2a", 0.2286, 0, 0.4341], ["Eu", "2a", 0.2659, 0.0278, 0.9443], ["Si", "2a", 0.2852, 0.4816, 0.1841], ["S", "2a", 0.0873, 0.4357, 0.9362], ["S", "2a", 0.0928, 0.4781, 0.3428], ["S", "2a", 0.4792, 0.75, 0.7685], ["S", "2a", 0.4719, 0.7481, 0.2123]], "relaxed_in": "r²SCAN+D3", "starting_structure": "a measured one from the Crystallography Open Database", "before_relaxation": {"space_group": "P2_1", "cell": {"a": 6.426, "b": 6.582, "c": 8.566, "beta": 107.83}, "sites": [["K", "2a", 0.2251, 0, 0.434], ["Eu", "2a", 0.2701, 0.02, 0.9493], ["Si", "2a", 0.2835, 0.4871, 0.18], ["S", "2a", 0.0858, 0.441, 0.9343], ["S", "2a", 0.0884, 0.4863, 0.3355], ["S", "2a", 0.4795, 0.751, 0.7733], ["S", "2a", 0.4811, 0.7504, 0.2095]]}}, "measured": ["Measured at 170 K: a = 6.426 Å, b = 6.582 Å, c = 8.566 Å and β = 107.83° (Evenson and Dorhout, Inorganic Chemistry, 2001; COD 4319634). The relaxed volume is 1.1% larger. In the measured cell, the relaxed fractional coordinates put every atom within 0.08 Å of its measured place."], "notes_on_the_results": {"notes": ["Relaxed KEuSiS₄: space group P2_1, 14 atoms in the primitive cell, 24.91 Å³ per atom, 3.31 g/cm³", "Neighbours: K has 8 S at 3.21 to 3.60 Å [1 more S at 4.25 Å]. Eu has 7 S at 2.83 to 2.97 Å. Si has 4 S (1 at 2.10 and 3 at 2.12 Å) [SiS₄ tetrahedron, angles 103 to 114°]. S1 has 1 Si at 2.12 Å, 2 Eu at 2.85 and 2.94 Å and 1 K at 3.21 Å. S2 has 1 Si at 2.10 Å, 1 Eu at 2.83 Å and 3 K (1 at 3.22, 1 at 3.32 and 1 at 3.60 Å). S3 and S4 have 1 Si at 2.12 Å, 2 Eu at 2.86 to 2.97 Å and 2 K at 3.26 to 3.45 Å. The shortest Eu–Si distance is 3.43 Å and K–Si 3.78 Å.", "Formation energy: −1.507 eV per atom, from bcc K (space group Im-3m), distorted bcc Eu (space group Cmme, antiferromagnetic in r²SCAN+D3), Si (space group Fd-3m) and orthorhombic S₈ (space group Fddd).", "A moment of about 6 μB marks Eu as trivalent, or nearly so. The real trivalent ion has no moment in its ground state, since its orbital moment, which is left out here, cancels its spin. r²SCAN+D3 also puts its one empty majority-spin 4f level at or just above the Fermi level, which closes any real gap or makes it far too narrow.", "Magnetism: undecided, since the lowest states are too close to rank with confidence. One has opposed spins and no net moment, and the results here are for another, which is ferromagnetic, with a net moment of 6.00 μB per formula unit (μ₀M = 0.401 T). The moments within atomic spheres, whose radii are about 0.4 of each atom's shortest bond and so grow with it, are Eu 6.34, S1 −0.07, S2 −0.06, S3 −0.06, S4 −0.07 μB.", "This is the lowest state found from ten collinear starts. On the structure relaxed from parallel spins, rougher runs with fewer k-points give the states these energies in meV per Eu, by the share of Eu–Eu pairs that are opposed: parallel, 0; none at 4.41 Å, none at 5.09 Å, none at 6.52 Å and all at 7.98 Å, +0.3; half at 4.41 Å, half at 5.09 Å, none at 6.52 Å and half at 7.98 Å, +2.4; half at 4.41 Å, half at 5.09 Å, all at 6.52 Å and half at 7.98 Å, +5.0; all at 4.41 Å, all at 5.09 Å, none at 6.52 Å and none at 7.98 Å, +6.6. With the full k-points, and relaxed only where that promised a gain, the best other state lies 0.3 meV per Eu higher. The list leaves out further states, from +5.4 up.", "Band gap (r²SCAN+D3): none, or under 0.05 eV, as the valence and conduction bands touch or nearly do. The density of states at the Fermi level, averaged over about 0.1 eV, is 0.22 per eV per atom. Its spin polarisation is 99%, in favour of the majority spin. It is a half-metal: the minority spin has a gap of 3.86 eV, with the Fermi level 0.17 eV above the gap's lower edge. But r²SCAN puts europium's filled 4f states too high, which often closes a gap, and makes what is said of the two spins unreliable. The electrons here nearly fill whole bands, so the real crystal may well be a semiconductor."], "on_the_method": {"caveats": ["A moment of about 6 μB marks Eu as trivalent, or nearly so. The real trivalent ion has no moment in its ground state, since its orbital moment, which is left out here, cancels its spin. r²SCAN+D3 also puts its one empty majority-spin 4f level at or just above the Fermi level, which closes any real gap or makes it far too narrow.", "The density of states at the Fermi level, averaged over about 0.1 eV, is 0.22 per eV per atom. Its spin polarisation is 99%, in favour of the majority spin. It is a half-metal: the minority spin has a gap of 3.86 eV, with the Fermi level 0.17 eV above the gap's lower edge. But r²SCAN puts europium's filled 4f states too high, which often closes a gap, and makes what is said of the two spins unreliable."]}}, "run_times": {"this_calculation": ["r²SCAN+D3 single point (14 atoms, 24 k-points, spin-polarised): 37 s on 4 vCPUs (Intel Xeon).", "r²SCAN+D3 single point, 16 runs (spin-polarised): from 11 s (14 atoms, 96 k-points, light settings) to 85 s (14 atoms, 240 k-points) on 16 vCPUs, summing to 7.4 min.", "r²SCAN+D3 relaxation (14 atoms, 120 k-points, spin-polarised, 6 steps): 31 s on 16 vCPUs (AMD EPYC).", "r²SCAN+D3 single point with band energies, 3 runs (14 atoms, 240 k-points, spin-polarised): from 48 s (bands at 217 k-points) to 2.1 min (bands at 29 k-points) on 16 vCPUs, summing to 5.0 min.", "s-dftd3, D3 dispersion energies at several volumes (14 atoms): 1 s on 4 vCPUs (Intel Xeon).", "Together these used 3.5 vCPU-hours."]}}